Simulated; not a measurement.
{"material": "amorphous Al₀.₉Ba₀.₁O₁.₄₅ on GaSb", "family": "amorphous insulators on silicon, germanium and other cubic channels", "design": {"channel": "GaSb", "host": "Al", "guest": "Ba", "share": 0.1, "nitrogen": 0}, "what": "one periodic stack of amorphous Al₀.₉Ba₀.₁O₁.₄₅ and GaSb(001), with two interfaces", "formula": "Al66Ba7Ga48O118Sb40", "method": "A stack is periodic, with two abrupt interfaces on GaSb(001), and has no native oxide, interlayer, hydrogen or fixed charge. Both of the channel's faces end in Ga. The insulator has just enough extra anions to take the electrons of the faces' cut bonds. The insulator was melted and quenched between the faces by the learned potential PET-MAD, with every mass set to 25 u, under restraints that keep the channel whole, its back bonds free of anions, the anions apart and the film unpolarised. Then r²SCAN relaxed it for up to about eight steps at one k-point, with the channel's inner planes held, and lined up the two sides by the potentials at their atoms. The insulator's edges are medians over 6 cells of the glass alone, which PET-MAD quenched and r²SCAN relaxed. They are from PBE0 with 1/ε∞ of exact exchange, in one snapshot of PET-MAD's zero-point and 300 K vibrations. The channel's edges are HSE06's at r²SCAN's lattice, with the valence edge raised as spin–orbit coupling raises r²SCAN's. The code is our DFT code, but for the channel's lattice and spin–orbit shift and the glass's ε∞, which are VASP's.", "check_against_measurements": {"summary": "This method failed its check, against internal photoemission from one group on 12 channels and photoemission from seven groups on silicon. Between channels, a change in the insulator's conduction edge over the channel's valence edge was 0.68 eV off (root mean square), where 0.5 was allowed and predicting no change gives 0.70. A change of insulator was 0.69 eV off for electrons, against 0.64, and 0.87 for holes, against 0.92. Without silica, both were about twice as far off as predicting no change. Against internal photoemission, the conduction edges of insulators other than silica lay 0.5 eV too low on silicon, on average, and 0.5 eV too high on germanium. Barriers for holes were 0.7 eV too high on average, and Al₂O₃'s and HfO₂'s on silicon 0.9 to 2.3 eV too high. Nine of the alloy channels weren't compared, SiGe among them. The channel's gap, which the barrier for electrons subtracts, is unchecked, as are the density, the permittivity and the bonds.", "properties": {}}, "caveats": ["The potential feels no long-range field, and it sets where the ions near the interface end up, and so the interface's dipole. Melting eight pairs again in r²SCAN moved their mean barriers by up to 0.7 eV, and the standard errors leave that out.", "A stack has a gap if r²SCAN gives it over 0.3 eV at its one k-point. The others are averaged in, and the mean is unsound if they are the majority.", "By our own rule, a cell is partly crystallised if its cations' strongest Bragg peak is over half a perfect crystal's. Glassy ones have 0.15 to 0.4 of it, and some lie between.", "The hybrid's gaps of these glasses can miss those of real films by about 2 eV either way. Silica's is 9.9 eV against a measured 8.9 (Afanas'ev and Stesmans, 2000)."], "against_photoemission": "This very pair wasn't compared. In the check's Al₂O₃ on GaSb, the insulator's conduction edge over the channel's valence edge is within 0.1 eV of one group's measured value, and the barrier for holes is 1.14 eV above what follows from that group's gap of the insulator. This design may miss by another amount.", "this_stack": {"electron_barrier_ev": 2.343, "hole_barrier_ev": 4.321, "r2scan_gap_at_one_k_point_ev": 1.085}, "mean_of_all_stacks": {"electron_barrier_ev": 2.373, "hole_barrier_ev": 4.291, "percent_with_a_gap": 90.0}, "partly_crystallised": false, "strongest_bragg_peak_of_the_cations": 0.113, "mean_atom_of_the_channel_faces": {"bonds_to_insulator_anions": 2.062, "bonds_to_insulator_cations": 0.25, "bonds_along_the_face": 0.0, "share_with_under_four_bonds": 0.062}, "largest_force_left_ev_angstrom": 0.078, "quench_ps": 13.8, "structure_from_learned_potential": {"lattice_angstrom": [[12.272, 0.0, 0.0], [0.0, 12.272, 0.0], [0.0, 0.0, 33.48]], "sites_fractional": [["Ga", 0.9608, 0.0038, 0.4635], ["Ga", 0.2814, 0.2516, 0.4545], ["Ga", 0.0064, 0.4919, 0.456], ["Ga", 0.2672, 0.8065, 0.4598], ["Ga", 0.4775, 0.9901, 0.4615], ["Ga", 0.7771, 0.315, 0.4741], ["Ga", 0.4672, 0.4886, 0.452], ["Ga", 0.794, 0.7952, 0.4464], ["Sb", 0.1251, 0.3601, 0.4111], ["Sb", 0.3858, 0.1204, 0.4079], ["Sb", 0.1197, 0.9039, 0.4152], ["Sb", 0.3606, 0.6421, 0.4132], ["Sb", 0.6265, 0.3806, 0.414], ["Sb", 0.857, 0.1455, 0.4186], ["Sb", 0.6184, 0.8774, 0.4139], ["Sb", 0.889, 0.629, 0.4112], ["Ga", 0.9923, 0.2429, 0.3672], ["Ga", 0.2497, 0.0039, 0.3653], ["Ga", 0.0119, 0.7612, 0.3673], ["Ga", 0.2464, 0.5008, 0.3678], ["Ga", 0.5094, 0.2549, 0.3658], ["Ga", 0.748, 0.0062, 0.3691], ["Ga", 0.4996, 0.7477, 0.367], ["Ga", 0.7507, 0.5036, 0.3674], ["Sb", 0.125, 0.125, 0.3207], ["Sb", 0.375, 0.375, 0.3207], ["Sb", 0.125, 0.625, 0.3207], ["Sb", 0.375, 0.875, 0.3207], ["Sb", 0.625, 0.125, 0.3207], ["Sb", 0.875, 0.375, 0.3207], ["Sb", 0.625, 0.625, 0.3207], ["Sb", 0.875, 0.875, 0.3207], ["Ga", 0.0, 0.0, 0.2749], ["Ga", 0.25, 0.25, 0.2749], ["Ga", 0.0, 0.5, 0.2749], ["Ga", 0.25, 0.75, 0.2749], ["Ga", 0.5, 0.0, 0.2749], ["Ga", 0.75, 0.25, 0.2749], ["Ga", 0.5, 0.5, 0.2749], ["Ga", 0.75, 0.75, 0.2749], ["Sb", 0.125, 0.375, 0.2291], ["Sb", 0.375, 0.125, 0.2291], ["Sb", 0.125, 0.875, 0.2291], ["Sb", 0.375, 0.625, 0.2291], ["Sb", 0.625, 0.375, 0.2291], ["Sb", 0.875, 0.125, 0.2291], ["Sb", 0.625, 0.875, 0.2291], ["Sb", 0.875, 0.625, 0.2291], ["Ga", 0.0, 0.25, 0.1833], ["Ga", 0.25, 0.0, 0.1833], ["Ga", 0.0, 0.75, 0.1833], ["Ga", 0.25, 0.5, 0.1833], ["Ga", 0.5, 0.25, 0.1833], ["Ga", 0.75, 0.0, 0.1833], ["Ga", 0.5, 0.75, 0.1833], ["Ga", 0.75, 0.5, 0.1833], ["Sb", 0.125, 0.125, 0.1375], ["Sb", 0.375, 0.375, 0.1375], ["Sb", 0.125, 0.625, 0.1375], ["Sb", 0.375, 0.875, 0.1375], ["Sb", 0.625, 0.125, 0.1375], ["Sb", 0.875, 0.375, 0.1375], ["Sb", 0.625, 0.625, 0.1375], ["Sb", 0.875, 0.875, 0.1375], ["Ga", 0.9916, 0.0095, 0.0906], ["Ga", 0.2395, 0.261, 0.0905], ["Ga", 0.9947, 0.5031, 0.0885], ["Ga", 0.2492, 0.7544, 0.0906], ["Ga", 0.497, 0.0026, 0.0905], ["Ga", 0.7611, 0.2444, 0.0916], ["Ga", 0.4951, 0.5056, 0.0925], ["Ga", 0.7498, 0.7498, 0.09], ["Sb", 0.1085, 0.3716, 0.0386], ["Sb", 0.3681, 0.1366, 0.0488], ["Sb", 0.131, 0.8982, 0.0483], ["Sb", 0.3753, 0.6294, 0.0435], ["Sb", 0.6387, 0.3869, 0.0545], ["Sb", 0.8771, 0.1284, 0.0363], ["Sb", 0.6292, 0.8809, 0.0448], ["Sb", 0.8697, 0.6289, 0.0403], ["Ga", 0.0315, 0.2115, 0.9814], ["Ga", 0.2564, 0.0142, 0.9978], ["Ga", 0.0058, 0.7725, 0.0068], ["Ga", 0.2089, 0.5382, 0.0045], ["Ga", 0.5265, 0.2457, 0.0159], ["Ga", 0.7073, 0.0349, 0.9952], ["Ga", 0.4757, 0.7871, 0.0025], ["Ga", 0.7343, 0.4968, 0.9966], ["Ba", 0.9739, 0.5597, 0.7368], ["Al", 0.1894, 0.6389, 0.6727], ["Al", 0.6705, 0.5404, 0.9069], ["O", 0.2481, 0.2017, 0.8085], ["O", 0.0615, 0.0575, 0.6287], ["Ba", 0.4007, 0.7107, 0.8496], ["O", 0.669, 0.8925, 0.5301], ["Al", 0.4119, 0.9214, 0.9414], ["O", 0.2981, 0.5465, 0.6717], ["Al", 0.4495, 0.3335, 0.7439], ["O", 0.2864, 0.0069, 0.9432], ["Al", 0.7603, 0.711, 0.715], ["Al", 0.5096, 0.9677, 0.8704], ["Al", 0.9352, 0.7067, 0.6478], ["O", 0.0599, 0.6289, 0.6474], ["Al", 0.128, 0.1103, 0.6774], ["Al", 0.1748, 0.7628, 0.5946], ["O", 0.1625, 0.1476, 0.9697], ["O", 0.1595, 0.6952, 0.7177], ["O", 0.6741, 0.5804, 0.6225], ["Al", 0.6235, 0.7119, 0.6372], ["O", 0.6816, 0.3816, 0.6601], ["Al", 0.2807, 0.4101, 0.7063], ["O", 0.7414, 0.1983, 0.7931], ["Al", 0.8491, 0.903, 0.7777], ["Al", 0.4766, 0.9933, 0.7691], ["O", 0.6583, 0.7727, 0.684], ["O", 0.9238, 0.8512, 0.6602], ["O", 0.1845, 0.8159, 0.93], ["O", 0.3803, 0.9024, 0.9939], ["O", 0.6568, 0.1566, 0.649], ["O", 0.6183, 0.0685, 0.858], ["Al", 0.4467, 0.5754, 0.5445], ["O", 0.8295, 0.8241, 0.7347], ["O", 0.6, 0.8536, 0.8747], ["O", 0.0303, 0.2177, 0.8471], ["O", 0.0857, 0.0417, 0.804], ["Al", 0.9327, 0.1656, 0.5452], ["O", 0.9232, 0.4031, 0.6891], ["O", 0.401, 0.4618, 0.7315], ["O", 0.7181, 0.6234, 0.7515], ["O", 0.3785, 0.5666, 0.595], ["Al", 0.9658, 0.5751, 0.9025], ["Al", 0.8059, 0.3338, 0.6766], ["O", 0.77, 0.3703, 0.961], ["O", 0.6552, 0.5592, 0.9589], ["Al", 0.3022, 0.2562, 0.5432], ["Al", 0.6285, 0.4437, 0.615], ["O", 0.4697, 0.95, 0.5641], ["Al", 0.9579, 0.161, 0.6278], ["O", 0.1988, 0.0875, 0.8827], ["O", 0.7547, 0.7484, 0.8253], ["Al", 0.3735, 0.7043, 0.6117], ["Al", 0.0422, 0.9274, 0.6461], ["O", 0.3421, 0.3976, 0.4678], ["O", 0.6583, 0.3727, 0.5069], ["Al", 0.6341, 0.2301, 0.7567], ["O", 0.3895, 0.1921, 0.9174], ["O", 0.4611, 0.1902, 0.6337], ["Al", 0.8827, 0.3757, 0.9278], ["Al", 0.6116, 0.7623, 0.917], ["Al", 0.4023, 0.8461, 0.5404], ["O", 0.6299, 0.0906, 0.5799], ["Al", 0.2666, 0.1624, 0.7588], ["Al", 0.1599, 0.6812, 0.9465], ["Al", 0.0356, 0.5516, 0.5987], ["O", 0.8255, 0.5234, 0.8986], ["Al", 0.7689, 0.6206, 0.5833], ["O", 0.2647, 0.1121, 0.6638], ["O", 0.4905, 0.7232, 0.5488], ["O", 0.941, 0.4638, 0.8124], ["Al", 0.6052, 0.9102, 0.6938], ["Al", 0.0358, 0.8282, 0.9138], ["O", 0.8511, 0.6499, 0.6828], ["O", 0.1296, 0.6738, 0.9975], ["O", 0.5219, 0.302, 0.9648], ["Al", 0.8857, 0.4126, 0.5372], ["O", 0.5674, 0.7132, 0.8022], ["O", 0.5019, 0.9294, 0.8164], ["Al", 0.0385, 0.5604, 0.8295], ["O", 0.2438, 0.2414, 0.5915], ["O", 0.0519, 0.2308, 0.6652], ["O", 0.8394, 0.25, 0.635], ["O", 0.4997, 0.4108, 0.6374], ["Al", 0.6576, 0.5151, 0.524], ["Al", 0.2469, 0.457, 0.5004], ["O", 0.5327, 0.9638, 0.6536], ["O", 0.6436, 0.1975, 0.9186], ["O", 0.9408, 0.8558, 0.8137], ["O", 0.7146, 0.5116, 0.8271], ["O", 0.2147, 0.5457, 0.9446], ["O", 0.1997, 0.3149, 0.9136], ["Al", 0.6767, 0.0794, 0.8097], ["O", 0.853, 0.2726, 0.5252], ["O", 0.5132, 0.0141, 0.923], ["O", 0.9711, 0.0592, 0.5143], ["O", 0.0285, 0.6853, 0.9252], ["O", 0.8519, 0.1056, 0.5841], ["O", 0.3128, 0.5742, 0.5203], ["O", 0.317, 0.2794, 0.7345], ["O", 0.3064, 0.35, 0.6568], ["O", 0.5535, 0.0702, 0.496], ["Al", 0.8286, 0.4532, 0.847], ["Al", 0.1472, 0.1427, 0.8373], ["O", 0.7316, 0.7787, 0.9427], ["O", 0.9991, 0.4596, 0.936], ["Al", 0.0847, 0.991, 0.7484], ["O", 0.0049, 0.4518, 0.5602], ["Al", 0.5843, 0.0061, 0.5404], ["Al", 0.3178, 0.218, 0.6361], ["O", 0.4369, 0.2926, 0.5445], ["Al", 0.5136, 0.1549, 0.9411], ["O", 0.7641, 0.2359, 0.7156], ["O", 0.5787, 0.0954, 0.7697], ["Al", 0.8767, 0.771, 0.8493], ["Al", 0.6297, 0.8364, 0.822], ["O", 0.7007, 0.7642, 0.5963], ["O", 0.1845, 0.7697, 0.5025], ["O", 0.1386, 0.1237, 0.7337], ["Al", 0.9272, 0.2075, 0.8814], ["Al", 0.3703, 0.4689, 0.6356], ["Al", 0.1166, 0.3366, 0.5805], ["O", 0.2508, 0.7363, 0.6396], ["O", 0.9002, 0.8495, 0.8919], ["O", 0.1273, 0.5382, 0.4888], ["Al", 0.7342, 0.1877, 0.601], ["O", 0.1061, 0.6338, 0.7944], ["O", 0.0685, 0.8456, 0.6046], ["Al", 0.5475, 0.0766, 0.6239], ["O", 0.5453, 0.2666, 0.7122], ["O", 0.3691, 0.9059, 0.8852], ["O", 0.0968, 0.4274, 0.6233], ["O", 0.9334, 0.9925, 0.7468], ["O", 0.8367, 0.1033, 0.8734], ["O", 0.6145, 0.4123, 0.8965], ["O", 0.8544, 0.3339, 0.8766], ["O", 0.2641, 0.1837, 0.5011], ["O", 0.9054, 0.6465, 0.5992], ["Al", 0.1394, 0.4394, 0.9166], ["Al", 0.6303, 0.7689, 0.5493], ["Al", 0.5671, 0.333, 0.5471], ["O", 0.952, 0.2427, 0.9344], ["O", 0.207, 0.3724, 0.5389], ["O", 0.112, 0.8887, 0.8697], ["O", 0.3051, 0.7885, 0.5731], ["O", 0.7788, 0.4869, 0.5593], ["Al", 0.7165, 0.0874, 0.8988], ["O", 0.3217, 0.7233, 0.7811], ["Al", 0.829, 0.8749, 0.9377], ["O", 0.3506, 0.0457, 0.7544], ["Al", 0.0567, 0.3724, 0.6714], ["Al", 0.642, 0.3323, 0.9376], ["O", 0.8819, 0.4401, 0.4839], ["O", 0.5347, 0.3122, 0.7848], ["Al", 0.5604, 0.2858, 0.6605], ["Ba", 0.8811, 0.8981, 0.5568], ["O", 0.0178, 0.2319, 0.5797], ["O", 0.1279, 0.6417, 0.5704], ["O", 0.0954, 0.5171, 0.8745], ["O", 0.4842, 0.7276, 0.641], ["Ba", 0.4673, 0.6614, 0.7344], ["Ba", 0.3324, 0.9268, 0.687], ["Al", 0.6887, 0.6315, 0.8026], ["Ba", 0.942, 0.2321, 0.7758], ["O", 0.5275, 0.55, 0.498], ["Al", 0.8662, 0.9397, 0.6999], ["O", 0.5606, 0.4811, 0.5643], ["O", 0.6536, 0.3068, 0.5882], ["O", 0.8827, 0.8766, 0.4769], ["Ba", 0.4554, 0.3142, 0.8561], ["Al", 0.181, 0.6423, 0.5213], ["O", 0.7266, 0.9446, 0.8006], ["O", 0.7581, 0.0035, 0.942], ["O", 0.962, 0.8629, 0.962], ["O", 0.3855, 0.8784, 0.4878], ["Al", 0.2457, 0.179, 0.9239], ["Al", 0.2301, 0.9463, 0.8982], ["Al", 0.7594, 0.12, 0.6843], ["O", 0.7236, 0.9886, 0.7028], ["O", 0.4912, 0.7925, 0.9455], ["Al", 0.1869, 0.7268, 0.7674], ["O", 0.5801, 0.1157, 0.99], ["O", 0.1054, 0.9581, 0.6933], ["O", 0.7056, 0.6538, 0.5328], ["O", 0.511, 0.8952, 0.7321], ["O", 0.887, 0.0658, 0.6705], ["Al", 0.0735, 0.907, 0.8201], ["O", 0.5937, 0.6457, 0.8881], ["O", 0.1381, 0.4272, 0.7095], ["O", 0.1312, 0.8639, 0.7733], ["O", 0.9467, 0.6498, 0.855]]}, "structure_after_r2scan": {"lattice_angstrom": [[12.272, 0.0, 0.0], [0.0, 12.272, 0.0], [0.0, 0.0, 33.48]], "sites_fractional": [["Ga", 0.965, 0.9897, 0.4628], ["Ga", 0.2792, 0.2395, 0.4534], ["Ga", 0.0044, 0.4795, 0.4564], ["Ga", 0.2666, 0.792, 0.4626], ["Ga", 0.4745, 0.9746, 0.4622], ["Ga", 0.7785, 0.2975, 0.4729], ["Ga", 0.466, 0.4762, 0.4521], ["Ga", 0.7908, 0.7848, 0.4462], ["Sb", 0.1242, 0.3526, 0.4109], ["Sb", 0.3883, 0.1115, 0.4085], ["Sb", 0.1243, 0.8951, 0.4167], ["Sb", 0.3613, 0.6337, 0.4145], ["Sb", 0.628, 0.3746, 0.4143], ["Sb", 0.8598, 0.1352, 0.4191], ["Sb", 0.6172, 0.8699, 0.4138], ["Sb", 0.8898, 0.6213, 0.412], ["Ga", 0.9896, 0.2395, 0.3667], ["Ga", 0.2482, 0.0013, 0.3655], ["Ga", 0.0106, 0.758, 0.3679], ["Ga", 0.2439, 0.4977, 0.3682], ["Ga", 0.5081, 0.2518, 0.3661], ["Ga", 0.7449, 0.0025, 0.369], ["Ga", 0.4962, 0.7433, 0.3668], ["Ga", 0.7487, 0.5011, 0.3673], ["Sb", 0.125, 0.125, 0.3207], ["Sb", 0.375, 0.375, 0.3207], ["Sb", 0.125, 0.625, 0.3207], ["Sb", 0.375, 0.875, 0.3207], ["Sb", 0.625, 0.125, 0.3207], ["Sb", 0.875, 0.375, 0.3207], ["Sb", 0.625, 0.625, 0.3207], ["Sb", 0.875, 0.875, 0.3207], ["Ga", 0.0, 0.0, 0.2749], ["Ga", 0.25, 0.25, 0.2749], ["Ga", 0.0, 0.5, 0.2749], ["Ga", 0.25, 0.75, 0.2749], ["Ga", 0.5, 0.0, 0.2749], ["Ga", 0.75, 0.25, 0.2749], ["Ga", 0.5, 0.5, 0.2749], ["Ga", 0.75, 0.75, 0.2749], ["Sb", 0.125, 0.375, 0.2291], ["Sb", 0.375, 0.125, 0.2291], ["Sb", 0.125, 0.875, 0.2291], ["Sb", 0.375, 0.625, 0.2291], ["Sb", 0.625, 0.375, 0.2291], ["Sb", 0.875, 0.125, 0.2291], ["Sb", 0.625, 0.875, 0.2291], ["Sb", 0.875, 0.625, 0.2291], ["Ga", 0.0, 0.25, 0.1833], ["Ga", 0.25, 0.0, 0.1833], ["Ga", 0.0, 0.75, 0.1833], ["Ga", 0.25, 0.5, 0.1833], ["Ga", 0.5, 0.25, 0.1833], ["Ga", 0.75, 0.0, 0.1833], ["Ga", 0.5, 0.75, 0.1833], ["Ga", 0.75, 0.5, 0.1833], ["Sb", 0.125, 0.125, 0.1375], ["Sb", 0.375, 0.375, 0.1375], ["Sb", 0.125, 0.625, 0.1375], ["Sb", 0.375, 0.875, 0.1375], ["Sb", 0.625, 0.125, 0.1375], ["Sb", 0.875, 0.375, 0.1375], ["Sb", 0.625, 0.625, 0.1375], ["Sb", 0.875, 0.875, 0.1375], ["Ga", 0.9942, 0.0055, 0.0906], ["Ga", 0.243, 0.256, 0.0907], ["Ga", 0.9975, 0.4973, 0.0885], ["Ga", 0.2521, 0.7493, 0.0911], ["Ga", 0.5002, 0.9982, 0.0911], ["Ga", 0.7652, 0.2403, 0.0919], ["Ga", 0.4982, 0.5019, 0.0931], ["Ga", 0.7542, 0.744, 0.0904], ["Sb", 0.1075, 0.3583, 0.0391], ["Sb", 0.3656, 0.124, 0.0489], ["Sb", 0.1304, 0.8873, 0.0488], ["Sb", 0.3746, 0.6196, 0.044], ["Sb", 0.636, 0.3758, 0.055], ["Sb", 0.8761, 0.1189, 0.0361], ["Sb", 0.6286, 0.8703, 0.0459], ["Sb", 0.8693, 0.6175, 0.0404], ["Ga", 0.0336, 0.1928, 0.9821], ["Ga", 0.2552, 0.9974, 0.998], ["Ga", 0.0071, 0.7582, 0.0078], ["Ga", 0.209, 0.5235, 0.0069], ["Ga", 0.5253, 0.2308, 0.0174], ["Ga", 0.7068, 0.0192, 0.9962], ["Ga", 0.476, 0.7747, 0.0041], ["Ga", 0.7369, 0.4795, 0.9978], ["Ba", 0.9781, 0.528, 0.7383], ["Al", 0.1889, 0.6086, 0.6733], ["Al", 0.6722, 0.5213, 0.908], ["O", 0.2449, 0.1709, 0.8079], ["O", 0.0627, 0.0291, 0.6284], ["Ba", 0.4008, 0.6901, 0.8493], ["O", 0.6668, 0.8654, 0.529], ["Al", 0.4128, 0.9047, 0.9421], ["O", 0.2963, 0.5155, 0.6712], ["Al", 0.4524, 0.3023, 0.7417], ["O", 0.2854, 0.9854, 0.9433], ["Al", 0.76, 0.6816, 0.7156], ["Al", 0.5092, 0.9454, 0.8706], ["Al", 0.9348, 0.6763, 0.6491], ["O", 0.0597, 0.5998, 0.6483], ["Al", 0.1286, 0.0806, 0.677], ["Al", 0.1751, 0.7389, 0.5959], ["O", 0.1621, 0.1232, 0.9713], ["O", 0.1582, 0.6595, 0.7191], ["O", 0.6737, 0.553, 0.6232], ["Al", 0.6227, 0.6847, 0.6374], ["O", 0.6815, 0.3515, 0.6596], ["Al", 0.281, 0.3783, 0.7059], ["O", 0.7427, 0.1696, 0.7924], ["Al", 0.8492, 0.8751, 0.7783], ["Al", 0.4775, 0.9635, 0.769], ["O", 0.66, 0.7442, 0.684], ["O", 0.9239, 0.8198, 0.662], ["O", 0.1835, 0.7952, 0.9312], ["O", 0.3849, 0.893, 0.9953], ["O", 0.6541, 0.1246, 0.6473], ["O", 0.6138, 0.051, 0.8574], ["Al", 0.4469, 0.5524, 0.5451], ["O", 0.8252, 0.7963, 0.7358], ["O", 0.6031, 0.8341, 0.876], ["O", 0.0267, 0.1888, 0.8465], ["O", 0.0845, 0.0123, 0.804], ["Al", 0.9343, 0.1452, 0.5448], ["O", 0.923, 0.3717, 0.69], ["O", 0.4027, 0.4308, 0.7297], ["O", 0.7136, 0.596, 0.752], ["O", 0.3799, 0.5399, 0.5956], ["Al", 0.9657, 0.5525, 0.9043], ["Al", 0.8044, 0.3051, 0.6773], ["O", 0.7714, 0.3484, 0.963], ["O", 0.6562, 0.5379, 0.9599], ["Al", 0.3012, 0.2338, 0.5422], ["Al", 0.6287, 0.416, 0.615], ["O", 0.473, 0.9324, 0.5675], ["Al", 0.9603, 0.1329, 0.6272], ["O", 0.1955, 0.0634, 0.8835], ["O", 0.755, 0.7208, 0.8266], ["Al", 0.3728, 0.6761, 0.6136], ["Al", 0.0387, 0.9002, 0.6465], ["O", 0.3421, 0.383, 0.4677], ["O", 0.6589, 0.3482, 0.5069], ["Al", 0.6378, 0.1987, 0.7536], ["O", 0.3876, 0.1722, 0.9193], ["O", 0.46, 0.1573, 0.6305], ["Al", 0.8834, 0.3504, 0.9296], ["Al", 0.6112, 0.7428, 0.9187], ["Al", 0.4045, 0.8265, 0.5436], ["O", 0.6367, 0.0616, 0.5786], ["Al", 0.2668, 0.1322, 0.7587], ["Al", 0.1584, 0.6613, 0.9482], ["Al", 0.0365, 0.5258, 0.5992], ["O", 0.8251, 0.5033, 0.8991], ["Al", 0.7692, 0.5938, 0.584], ["O", 0.2648, 0.0834, 0.6629], ["O", 0.4912, 0.7013, 0.5504], ["O", 0.9407, 0.4406, 0.8143], ["Al", 0.6063, 0.8819, 0.6932], ["Al", 0.0342, 0.8064, 0.9145], ["O", 0.8533, 0.6191, 0.6849], ["O", 0.1309, 0.6595, 0.9994], ["O", 0.5229, 0.2846, 0.9661], ["Al", 0.8871, 0.3914, 0.5367], ["O", 0.5673, 0.6875, 0.8038], ["O", 0.5032, 0.9025, 0.8169], ["Al", 0.0398, 0.5348, 0.8315], ["O", 0.2424, 0.2143, 0.5903], ["O", 0.0515, 0.2013, 0.6656], ["O", 0.8366, 0.2132, 0.6378], ["O", 0.4996, 0.3793, 0.6364], ["Al", 0.6578, 0.4899, 0.5243], ["Al", 0.2458, 0.4382, 0.5009], ["O", 0.5341, 0.9327, 0.6526], ["O", 0.6404, 0.1794, 0.9186], ["O", 0.9412, 0.8272, 0.8139], ["O", 0.713, 0.4847, 0.8278], ["O", 0.2113, 0.5254, 0.9472], ["O", 0.1903, 0.29, 0.9182], ["Al", 0.677, 0.0525, 0.8092], ["O", 0.8576, 0.2523, 0.5238], ["O", 0.5149, 0.9961, 0.9232], ["O", 0.9751, 0.0396, 0.5143], ["O", 0.0266, 0.6639, 0.9274], ["O", 0.8542, 0.082, 0.5832], ["O", 0.3128, 0.5547, 0.5212], ["O", 0.3184, 0.2486, 0.7344], ["O", 0.3075, 0.319, 0.6563], ["O", 0.5523, 0.0513, 0.4972], ["Al", 0.828, 0.4296, 0.8484], ["Al", 0.1447, 0.1147, 0.8373], ["O", 0.7307, 0.7602, 0.9447], ["O", 0.9958, 0.4379, 0.9388], ["Al", 0.0853, 0.961, 0.748], ["O", 0.0064, 0.4274, 0.5605], ["Al", 0.5866, 0.9812, 0.5396], ["Al", 0.3177, 0.188, 0.6344], ["O", 0.4365, 0.2679, 0.5437], ["Al", 0.5116, 0.1368, 0.9428], ["O", 0.7607, 0.2043, 0.7151], ["O", 0.5789, 0.0666, 0.7695], ["Al", 0.877, 0.7459, 0.8503], ["Al", 0.6309, 0.8101, 0.8233], ["O", 0.7005, 0.7377, 0.5968], ["O", 0.1826, 0.7522, 0.5048], ["O", 0.1393, 0.0936, 0.7334], ["Al", 0.9254, 0.1835, 0.8818], ["Al", 0.3708, 0.439, 0.6355], ["Al", 0.1168, 0.3132, 0.5804], ["O", 0.2496, 0.708, 0.6411], ["O", 0.8982, 0.8263, 0.8926], ["O", 0.1262, 0.52, 0.4899], ["Al", 0.7336, 0.1588, 0.6004], ["O", 0.1106, 0.6055, 0.7966], ["O", 0.0663, 0.819, 0.605], ["Al", 0.5442, 0.0412, 0.62], ["O", 0.5433, 0.2314, 0.7095], ["O", 0.3704, 0.885, 0.8859], ["O", 0.0956, 0.3999, 0.624], ["O", 0.9336, 0.9624, 0.7469], ["O", 0.8322, 0.0809, 0.8745], ["O", 0.6197, 0.392, 0.8979], ["O", 0.8546, 0.3113, 0.8782], ["O", 0.2598, 0.1673, 0.4993], ["O", 0.9053, 0.6174, 0.6005], ["Al", 0.1366, 0.4168, 0.9201], ["Al", 0.6321, 0.7423, 0.5493], ["Al", 0.5671, 0.3073, 0.5466], ["O", 0.952, 0.2179, 0.935], ["O", 0.2083, 0.3521, 0.5395], ["O", 0.1122, 0.8623, 0.8698], ["O", 0.3076, 0.767, 0.5761], ["O", 0.7788, 0.4604, 0.5602], ["Al", 0.7114, 0.0662, 0.8996], ["O", 0.3245, 0.6947, 0.7804], ["Al", 0.8282, 0.8563, 0.9384], ["O", 0.3508, 0.0153, 0.7548], ["Al", 0.0564, 0.3428, 0.6717], ["Al", 0.6431, 0.3136, 0.9397], ["O", 0.8807, 0.4245, 0.484], ["O", 0.5435, 0.2866, 0.7812], ["Al", 0.5602, 0.2512, 0.6578], ["Ba", 0.8844, 0.8766, 0.5548], ["O", 0.0174, 0.2087, 0.5808], ["O", 0.1298, 0.6174, 0.5716], ["O", 0.0933, 0.4916, 0.8772], ["O", 0.4833, 0.6965, 0.6434], ["Ba", 0.4713, 0.6286, 0.7342], ["Ba", 0.335, 0.8996, 0.6864], ["Al", 0.6879, 0.6052, 0.8034], ["Ba", 0.9433, 0.2004, 0.7743], ["O", 0.5277, 0.5288, 0.4992], ["Al", 0.8643, 0.9096, 0.7005], ["O", 0.5613, 0.4546, 0.5646], ["O", 0.6538, 0.2785, 0.5877], ["O", 0.8828, 0.8646, 0.4756], ["Ba", 0.4934, 0.2732, 0.8548], ["Al", 0.1815, 0.6227, 0.5221], ["O", 0.7277, 0.9177, 0.8021], ["O", 0.7558, 0.9848, 0.9431], ["O", 0.9623, 0.8457, 0.9622], ["O", 0.3854, 0.8623, 0.4912], ["Al", 0.2444, 0.1562, 0.9247], ["Al", 0.2294, 0.9225, 0.8988], ["Al", 0.7623, 0.0917, 0.681], ["O", 0.7236, 0.9617, 0.7015], ["O", 0.4915, 0.776, 0.9472], ["Al", 0.1888, 0.6966, 0.7678], ["O", 0.5792, 0.0994, 0.9913], ["O", 0.1059, 0.9289, 0.6931], ["O", 0.7072, 0.6275, 0.5335], ["O", 0.5128, 0.8666, 0.7318], ["O", 0.8899, 0.0321, 0.67], ["Al", 0.0741, 0.8778, 0.8199], ["O", 0.5929, 0.6258, 0.89], ["O", 0.1384, 0.3947, 0.71], ["O", 0.1326, 0.8339, 0.7735], ["O", 0.9504, 0.6274, 0.8567]]}, "definitions": "The barrier for holes is the channel's valence edge less the insulator's, and that for electrons is the insulator's conduction edge less the channel's. By our own rule, the glass's valence edge passes over one filled level for every 20 anions, which in oxides usually puts it 0.2 to 0.7 eV under the highest, and with nitrogen can put it further. Its conduction edge passes over up to as many empty levels that are spread over fewer than ten atoms.", "run_times": ["r²SCAN and HSE06 on the channel's crystal in our DFT code (8 atoms): 64 s on 16 vCPUs (AMD EPYC).", "melt, quench and vibrations of the glass with PET-MAD, 6 runs (120 atoms): 1,122 to 2,583 s each on 4 vCPUs (AMD EPYC, Intel Xeon).", "r²SCAN relaxation of the glass in our DFT code, 6 runs (120 atoms): 113 to 193 s each on 16 vCPUs (AMD EPYC, Intel Xeon).", "levels of the glass in our DFT code, once with HSE06 and twice with dielectric-dependent PBE0, 6 runs (120 atoms): 149 to 321 s each on 16 vCPUs (AMD EPYC, Intel Xeon).", "melt and quench of the insulator on the channel with PET-MAD, 10 runs (279 atoms): 726 to 1,341 s each on 16 vCPUs (AMD EPYC, Intel Xeon).", "r²SCAN relaxation of the stack in our DFT code, 10 runs (279 atoms): 305 to 734 s each on 16 vCPUs (AMD EPYC, Intel Xeon)."]}